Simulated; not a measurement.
{"formula": "La3Ni4Ge4", "space_group": "Immm", "property": "Bader charges", "method": {"name": "r²SCAN, with Bader's analysis of the density", "program": "our DFT code", "known_error": "In our tests on over 100 crystals, our DFT code's and VASP's mean charges of an element differed by 0.01 e in the median, and by about 0.3 e at most, in perchlorates, where our DFT code's match a calculation with all the electrons."}, "notes": ["Sites are numbered by element in the order of the structure's list, and are given only where an element's atoms differ by 0.05 e or more.", "A Bader charge is not an oxidation state: in a salt it's usually smaller, and in an alloy it also counts how the atoms share the space.", "Our own script averages the atoms' charges, and gives any maximum of the density on a bond between two like atoms of a non-metal or metalloid to those atoms.", "Electrons between the atoms, as in an electride, count as an atom's unless the density has a maximum there."], "structure": {"cell": {"a": 4.232, "b": 4.197, "c": 23.947}, "sites": [["La", "2a", 0, 0, 0], ["La", "4j", 0.5, 0, 0.3489], ["Ni", "4i", 0, 0, 0.2483], ["Ni", "4j", 0.5, 0, 0.0998], ["Ge", "4i", 0, 0, 0.4461], ["Ge", "4j", 0.5, 0, 0.2005]], "relaxed_in": "r²SCAN", "starting_structure": "a calculated one from the Open Quantum Materials Database"}, "values": {"mean_charges_e": {"La": 1.53, "Ni": -0.46, "Ge": -0.69}, "charges_of_unlike_sites_e": {"Ni1": -0.34, "Ni2": -0.58, "Ge1": -0.89, "Ge2": -0.48}, "mean_basin_volumes_Å3": {"La": 21.6, "Ni": 16.2, "Ge": 20.8}}, "ground_state": {"method": "r²SCAN", "program": "our DFT code", "energy_above_hull_meV_per_atom": 0, "magnetic_order": "none"}, "run_times": {"this_property": ["Our DFT code, r²SCAN single point with Bader charges (11 atoms, 480 k-points): 18 s on 16 vCPUs (AMD EPYC)."]}}